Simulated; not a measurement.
{"material": "amorphous Nb₀.₆Sc₀.₄O₂.₁ on GaN", "family": "amorphous insulators on GaN and silicon carbide", "design": {"channel": "GaN", "host": "Nb", "guest": "Sc", "share": 0.4, "nitrogen": 0}, "what": "one periodic stack of amorphous Nb₀.₆Sc₀.₄O₂.₁ and GaN(0001), with two interfaces", "formula": "Ga120Nb20Sc14H18N120O80", "method": "Quenched from the melt with the learned potential PET-MAD, and partly relaxed in r²SCAN with the channel's inner planes held. The barriers use this stack's line-up, HSE06 edges for the channel, and dielectric-dependent PBE0 edges for the vibrating glass. The channel is two mirrored halves, whose backs are capped with hydrogen and face each other across a gap.", "check_against_measurements": {"summary": "Barriers for holes were compared with 18 photoemission values from three groups, mostly of simple oxides on GaN. A change of insulator within one group's values was 0.63 eV off, against 1.03 eV for predicting no change, but among the metal oxides alone it was hardly better than predicting no change. Barriers for electrons failed the same check (1.6 eV off, no better than no change), and oxynitrides, the interface's own dipole and the other properties are unchecked.", "properties": {"barrier for holes": {"bar": "missed, with an error in a change of 0.63 eV, where 0.5 was allowed and predicting no change gives 1.03", "least_change_taken_as_resolved": "0.65 eV"}}, "failed": {"barrier for electrons": "an error in a change of 1.63 eV, against a bar of 0.50 and 1.60 for predicting no change"}}, "known_limit": "Against 12 measured cases on GaN and SiC, ten of this method's conduction edges were within about 0.8 eV, as often high as low. MgO's was about 3 eV too low, and that of an oxide of Al and Ti 1.5 eV too high. So a change in the barrier for electrons between insulators was no better than predicting none.", "caveats": ["By our own rule, a cell is partly crystallised if its cations' strongest Bragg peak is over half a perfect crystal's. Glassy ones have 0.15 to 0.4 of it, and some lie between.", "The hybrid's gaps of these glasses can miss those of real films by about 2 eV either way. Silica's is 9.9 eV against a measured 8.9 (Afanas'ev and Stesmans, 2000), and MgO's barriers on GaN are 2.3 eV for holes and 0.1 for electrons, against a measured 1.2 and 2.8 (Supardan and colleagues, 2019)."], "quench_ps": 13.8, "partly_crystallised": false, "strongest_bragg_peak_of_the_cations": 0.302, "barriers_ev": {"electrons": 1.457, "holes": 0.688}, "r2scan_gap_at_one_k_point_ev": 2.348, "largest_force_left_ev_angstrom": 0.102, "structure_from_learned_potential": {"lattice_angstrom": [[9.567, 5.524, 0.0], [-9.567, 5.524, 0.0], [0.0, 0.0, 46.709]], "sites_fractional": [["Ga", 0.0007, 0.5022, 0.5991], ["Ga", 0.1669, 0.8324, 0.5996], ["Ga", 0.9999, 0.001, 0.6003], ["Ga", 0.1656, 0.3329, 0.6013], ["Ga", 0.3391, 0.6679, 0.5976], ["Ga", 0.3326, 0.1669, 0.6009], ["Ga", 0.505, 0.5, 0.5998], ["Ga", 0.6695, 0.8325, 0.5997], ["Ga", 0.5017, 0.9984, 0.6008], ["Ga", 0.6675, 0.3303, 0.6025], ["Ga", 0.8351, 0.6685, 0.5987], ["Ga", 0.834, 0.1656, 0.6021], ["N", 0.1703, 0.6676, 0.5858], ["N", 0.3348, 0.0004, 0.5877], ["N", 0.1666, 0.1673, 0.5869], ["N", 0.3357, 0.4966, 0.5869], ["N", 0.5049, 0.8349, 0.5858], ["N", 0.5022, 0.3313, 0.5871], ["N", 0.6683, 0.6671, 0.5858], ["N", 0.8337, 0.0009, 0.5868], ["N", 0.6682, 0.1659, 0.5876], ["N", 0.831, 0.4982, 0.5871], ["N", 0.0014, 0.8361, 0.5862], ["N", 0.9984, 0.3325, 0.5873], ["Ga", 0.167, 0.6669, 0.5444], ["Ga", 0.3339, 0.0003, 0.5455], ["Ga", 0.1668, 0.1669, 0.5452], ["Ga", 0.3335, 0.4987, 0.545], ["Ga", 0.5012, 0.8342, 0.5445], ["Ga", 0.5007, 0.3328, 0.5454], ["Ga", 0.6667, 0.6669, 0.5445], ["Ga", 0.8334, 0.0005, 0.5452], ["Ga", 0.6673, 0.1668, 0.5457], ["Ga", 0.8322, 0.4989, 0.5451], ["Ga", 0.0002, 0.8342, 0.5447], ["Ga", 0.9995, 0.3325, 0.5454], ["N", 0.0, 0.5, 0.5314], ["N", 0.1667, 0.8333, 0.5314], ["N", 0.0, 0.0, 0.5314], ["N", 0.1667, 0.3333, 0.5314], ["N", 0.3333, 0.6667, 0.5314], ["N", 0.3333, 0.1667, 0.5314], ["N", 0.5, 0.5, 0.5314], ["N", 0.6667, 0.8333, 0.5314], ["N", 0.5, 0.0, 0.5314], ["N", 0.6667, 0.3333, 0.5314], ["N", 0.8333, 0.6667, 0.5314], ["N", 0.8333, 0.1667, 0.5314], ["Ga", 0.0, 0.5, 0.4895], ["Ga", 0.1667, 0.8333, 0.4895], ["Ga", 0.0, 0.0, 0.4895], ["Ga", 0.1667, 0.3333, 0.4895], ["Ga", 0.3333, 0.6667, 0.4895], ["Ga", 0.3333, 0.1667, 0.4895], ["Ga", 0.5, 0.5, 0.4895], ["Ga", 0.6667, 0.8333, 0.4895], ["Ga", 0.5, 0.0, 0.4895], ["Ga", 0.6667, 0.3333, 0.4895], ["Ga", 0.8333, 0.6667, 0.4895], ["Ga", 0.8333, 0.1667, 0.4895], ["N", 0.1667, 0.6667, 0.4758], ["N", 0.3333, 1.0, 0.4758], ["N", 0.1667, 0.1667, 0.4758], ["N", 0.3333, 0.5, 0.4758], ["N", 0.5, 0.8333, 0.4758], ["N", 0.5, 0.3333, 0.4758], ["N", 0.6667, 0.6667, 0.4758], ["N", 0.8333, 1.0, 0.4758], ["N", 0.6667, 0.1667, 0.4758], ["N", 0.8333, 0.5, 0.4758], ["N", 0.0, 0.8333, 0.4758], ["N", 1.0, 0.3333, 0.4758], ["Ga", 0.1667, 0.6667, 0.4339], ["Ga", 0.3333, 1.0, 0.4339], ["Ga", 0.1667, 0.1667, 0.4339], ["Ga", 0.3333, 0.5, 0.4339], ["Ga", 0.5, 0.8333, 0.4339], ["Ga", 0.5, 0.3333, 0.4339], ["Ga", 0.6667, 0.6667, 0.4339], ["Ga", 0.8333, 1.0, 0.4339], ["Ga", 0.6667, 0.1667, 0.4339], ["Ga", 0.8333, 0.5, 0.4339], ["Ga", 0.0, 0.8333, 0.4339], ["Ga", 1.0, 0.3333, 0.4339], ["N", 0.0, 0.5, 0.4202], ["N", 0.1667, 0.8333, 0.4202], ["N", 0.0, 0.0, 0.4202], ["N", 0.1667, 0.3333, 0.4202], ["N", 0.3333, 0.6667, 0.4202], ["N", 0.3333, 0.1667, 0.4202], ["N", 0.5, 0.5, 0.4202], ["N", 0.6667, 0.8333, 0.4202], ["N", 0.5, 0.0, 0.4202], ["N", 0.6667, 0.3333, 0.4202], ["N", 0.8333, 0.6667, 0.4202], ["N", 0.8333, 0.1667, 0.4202], ["Ga", 0.0, 0.5, 0.3783], ["Ga", 0.1667, 0.8333, 0.3783], ["Ga", 0.0, 0.0, 0.3783], ["Ga", 0.1667, 0.3333, 0.3783], ["Ga", 0.3333, 0.6667, 0.3783], ["Ga", 0.3333, 0.1667, 0.3783], ["Ga", 0.5, 0.5, 0.3783], ["Ga", 0.6667, 0.8333, 0.3783], ["Ga", 0.5, 0.0, 0.3783], ["Ga", 0.6667, 0.3333, 0.3783], ["Ga", 0.8333, 0.6667, 0.3783], ["Ga", 0.8333, 0.1667, 0.3783], ["N", 0.1667, 0.6667, 0.3646], ["N", 0.3333, 1.0, 0.3646], ["N", 0.1667, 0.1667, 0.3646], ["N", 0.3333, 0.5, 0.3646], ["N", 0.5, 0.8333, 0.3646], ["N", 0.5, 0.3333, 0.3646], ["N", 0.6667, 0.6667, 0.3646], ["N", 0.8333, 1.0, 0.3646], ["N", 0.6667, 0.1667, 0.3646], ["N", 0.8333, 0.5, 0.3646], ["N", 0.0, 0.8333, 0.3646], ["N", 1.0, 0.3333, 0.3646], ["H", 0.3333, 1.0, 0.3427], ["H", 0.1667, 0.1667, 0.3427], ["H", 0.3333, 0.5, 0.3427], ["H", 0.5, 0.8333, 0.3427], ["H", 0.6667, 0.6667, 0.3427], ["H", 0.6667, 0.1667, 0.3427], ["H", 0.8333, 0.5, 0.3427], ["H", 0.0, 0.8333, 0.3427], ["H", 1.0, 0.3333, 0.3427], ["Ga", 0.0025, 0.5012, 0.0007], ["Ga", 0.1643, 0.8307, 1.0], ["Ga", 0.0008, 0.0017, 0.0074], ["Ga", 0.1683, 0.3343, 0.0008], ["Ga", 0.3332, 0.6698, 0.9988], ["Ga", 0.3383, 0.1691, 0.0029], ["Ga", 0.4985, 0.5003, 0.9983], ["Ga", 0.6695, 0.8404, 0.997], ["Ga", 0.5051, 0.0053, 0.9986], ["Ga", 0.6683, 0.3337, 0.0016], ["Ga", 0.8279, 0.6639, 0.9981], ["Ga", 0.8397, 0.171, 0.002], ["N", 0.1685, 0.6683, 0.0144], ["N", 0.3339, 0.9974, 0.0128], ["N", 0.1683, 0.1673, 0.0152], ["N", 0.3348, 0.5039, 0.0128], ["N", 0.5014, 0.836, 0.012], ["N", 0.5034, 0.3379, 0.015], ["N", 0.6646, 0.6714, 0.012], ["N", 0.8339, 0.0004, 0.0148], ["N", 0.67, 0.1684, 0.0144], ["N", 0.8362, 0.5033, 0.0135], ["N", 0.9965, 0.8312, 0.0129], ["N", 0.0045, 0.3366, 0.0151], ["Ga", 0.1674, 0.6664, 0.0557], ["Ga", 0.3339, 0.9989, 0.0553], ["Ga", 0.168, 0.1683, 0.057], ["Ga", 0.3344, 0.5014, 0.055], ["Ga", 0.5003, 0.8335, 0.0545], ["Ga", 0.5013, 0.3353, 0.0561], ["Ga", 0.6661, 0.6676, 0.0544], ["Ga", 0.8312, 0.9993, 0.0566], ["Ga", 0.6666, 0.1668, 0.0559], ["Ga", 0.834, 0.5006, 0.0554], ["Ga", 0.9992, 0.8308, 0.056], ["Ga", 0.0008, 0.3342, 0.0562], ["N", 0.0, 0.5, 0.0693], ["N", 0.1667, 0.8333, 0.0693], ["N", 0.0, 0.0, 0.0693], ["N", 0.1667, 0.3333, 0.0693], ["N", 0.3333, 0.6667, 0.0693], ["N", 0.3333, 0.1667, 0.0693], ["N", 0.5, 0.5, 0.0693], ["N", 0.6667, 0.8333, 0.0693], ["N", 0.5, 0.0, 0.0693], ["N", 0.6667, 0.3333, 0.0693], ["N", 0.8333, 0.6667, 0.0693], ["N", 0.8333, 0.1667, 0.0693], ["Ga", 0.0, 0.5, 0.1112], ["Ga", 0.1667, 0.8333, 0.1112], ["Ga", 0.0, 0.0, 0.1112], ["Ga", 0.1667, 0.3333, 0.1112], ["Ga", 0.3333, 0.6667, 0.1112], ["Ga", 0.3333, 0.1667, 0.1112], ["Ga", 0.5, 0.5, 0.1112], ["Ga", 0.6667, 0.8333, 0.1112], ["Ga", 0.5, 0.0, 0.1112], ["Ga", 0.6667, 0.3333, 0.1112], ["Ga", 0.8333, 0.6667, 0.1112], ["Ga", 0.8333, 0.1667, 0.1112], ["N", 0.1667, 0.6667, 0.1249], ["N", 0.3333, 1.0, 0.1249], ["N", 0.1667, 0.1667, 0.1249], ["N", 0.3333, 0.5, 0.1249], ["N", 0.5, 0.8333, 0.1249], ["N", 0.5, 0.3333, 0.1249], ["N", 0.6667, 0.6667, 0.1249], ["N", 0.8333, 1.0, 0.1249], ["N", 0.6667, 0.1667, 0.1249], ["N", 0.8333, 0.5, 0.1249], ["N", 0.0, 0.8333, 0.1249], ["N", 1.0, 0.3333, 0.1249], ["Ga", 0.1667, 0.6667, 0.1668], ["Ga", 0.3333, 1.0, 0.1668], ["Ga", 0.1667, 0.1667, 0.1668], ["Ga", 0.3333, 0.5, 0.1668], ["Ga", 0.5, 0.8333, 0.1668], ["Ga", 0.5, 0.3333, 0.1668], ["Ga", 0.6667, 0.6667, 0.1668], ["Ga", 0.8333, 1.0, 0.1668], ["Ga", 0.6667, 0.1667, 0.1668], ["Ga", 0.8333, 0.5, 0.1668], ["Ga", 0.0, 0.8333, 0.1668], ["Ga", 1.0, 0.3333, 0.1668], ["N", 0.0, 0.5, 0.1805], ["N", 0.1667, 0.8333, 0.1805], ["N", 0.0, 0.0, 0.1805], ["N", 0.1667, 0.3333, 0.1805], ["N", 0.3333, 0.6667, 0.1805], ["N", 0.3333, 0.1667, 0.1805], ["N", 0.5, 0.5, 0.1805], ["N", 0.6667, 0.8333, 0.1805], ["N", 0.5, 0.0, 0.1805], ["N", 0.6667, 0.3333, 0.1805], ["N", 0.8333, 0.6667, 0.1805], ["N", 0.8333, 0.1667, 0.1805], ["Ga", 0.0, 0.5, 0.2224], ["Ga", 0.1667, 0.8333, 0.2224], ["Ga", 0.0, 0.0, 0.2224], ["Ga", 0.1667, 0.3333, 0.2224], ["Ga", 0.3333, 0.6667, 0.2224], ["Ga", 0.3333, 0.1667, 0.2224], ["Ga", 0.5, 0.5, 0.2224], ["Ga", 0.6667, 0.8333, 0.2224], ["Ga", 0.5, 0.0, 0.2224], ["Ga", 0.6667, 0.3333, 0.2224], ["Ga", 0.8333, 0.6667, 0.2224], ["Ga", 0.8333, 0.1667, 0.2224], ["N", 0.1667, 0.6667, 0.2361], ["N", 0.3333, 1.0, 0.2361], ["N", 0.1667, 0.1667, 0.2361], ["N", 0.3333, 0.5, 0.2361], ["N", 0.5, 0.8333, 0.2361], ["N", 0.5, 0.3333, 0.2361], ["N", 0.6667, 0.6667, 0.2361], ["N", 0.8333, 1.0, 0.2361], ["N", 0.6667, 0.1667, 0.2361], ["N", 0.8333, 0.5, 0.2361], ["N", 0.0, 0.8333, 0.2361], ["N", 1.0, 0.3333, 0.2361], ["H", 0.3333, 1.0, 0.258], ["H", 0.1667, 0.1667, 0.258], ["H", 0.3333, 0.5, 0.258], ["H", 0.5, 0.8333, 0.258], ["H", 0.6667, 0.6667, 0.258], ["H", 0.6667, 0.1667, 0.258], ["H", 0.8333, 0.5, 0.258], ["H", 0.0, 0.8333, 0.258], ["H", 1.0, 0.3333, 0.258], ["O", 0.5029, 0.9684, 0.6397], ["O", 0.0615, 0.8847, 0.8681], ["O", 0.381, 0.6415, 0.7321], ["O", 0.0726, 0.5837, 0.6874], ["O", 0.1714, 0.9078, 0.7434], ["Nb", 0.3982, 0.4965, 0.711], ["O", 0.3375, 0.1851, 0.9647], ["O", 0.3444, 0.3592, 0.6808], ["O", 0.3449, 0.367, 0.7926], ["O", 0.9321, 0.5822, 0.8579], ["O", 0.992, 0.0249, 0.6396], ["O", 0.015, 0.5275, 0.6381], ["O", 0.155, 0.3428, 0.6405], ["O", 0.2711, 0.1742, 0.8685], ["O", 0.463, 0.8867, 0.8432], ["O", 0.8442, 0.6793, 0.6386], ["Sc", 0.8533, 0.4024, 0.8863], ["Sc", 0.4959, 0.3212, 0.6633], ["Sc", 0.0103, 0.335, 0.9378], ["O", 0.6647, 0.9835, 0.6826], ["O", 0.1691, 0.3164, 0.9618], ["O", 0.3949, 0.9383, 0.7234], ["O", 0.8671, 0.1771, 0.9634], ["Sc", 0.1954, 0.7573, 0.7197], ["O", 0.1984, 0.4544, 0.6978], ["Sc", 0.4284, 0.8737, 0.8848], ["O", 0.8255, 0.2362, 0.9147], ["O", 0.0554, 0.2856, 0.797], ["Nb", 0.2938, 0.2582, 0.8332], ["O", 0.9848, 0.7816, 0.8073], ["Nb", 0.2922, 0.2723, 0.9366], ["O", 0.0774, 0.0714, 0.7561], ["O", 0.4558, 0.2391, 0.8294], ["O", 0.707, 0.4393, 0.7475], ["O", 0.6639, 0.3383, 0.962], ["O", 0.8838, 0.7551, 0.7404], ["O", 0.0058, 0.3914, 0.8609], ["Nb", 0.0012, 0.679, 0.6631], ["O", 0.4181, 0.0572, 0.8857], ["O", 0.1321, 0.8099, 0.6381], ["O", 0.4856, 0.4742, 0.959], ["O", 0.2841, 0.9527, 0.805], ["O", 0.8124, 0.8295, 0.6857], ["Nb", 0.692, 0.0493, 0.9386], ["Sc", 0.1245, 0.9415, 0.7843], ["O", 0.3271, 0.1876, 0.6399], ["O", 0.6003, 0.1191, 0.8012], ["O", 0.2191, 0.383, 0.8458], ["O", 0.0747, 0.8108, 0.6931], ["Sc", 0.5022, 0.3854, 0.7665], ["O", 0.5216, 0.6748, 0.6815], ["O", 0.7817, 0.6292, 0.9598], ["Nb", 0.8426, 0.0022, 0.6666], ["Sc", 0.0323, 0.942, 0.7192], ["Sc", 0.1818, 0.5247, 0.6583], ["O", 0.6068, 0.9505, 0.9058], ["O", 0.9866, 0.0995, 0.692], ["Sc", 0.4979, 0.2565, 0.8753], ["O", 0.7542, 0.7113, 0.8477], ["O", 0.4614, 0.3374, 0.9137], ["O", 0.1698, 0.5934, 0.8129], ["Nb", 0.9417, 0.7403, 0.8454], ["O", 0.2385, 0.8138, 0.9086], ["O", 0.3208, 0.3558, 0.7394], ["O", 0.6423, 0.4742, 0.8027], ["O", 0.8707, 0.3993, 0.8062], ["O", 0.7398, 0.4763, 0.9066], ["O", 0.5241, 0.1953, 0.6927], ["O", 0.0624, 0.5702, 0.7409], ["O", 0.8194, 0.1427, 0.6422], ["Nb", 0.0376, 0.4233, 0.8193], ["O", 0.6813, 0.8208, 0.6399], ["Nb", 0.7446, 0.5898, 0.727], ["O", 0.1631, 0.1233, 0.8075], ["O", 0.3302, 0.7697, 0.6845], ["Nb", 0.0278, 0.4201, 0.7186], ["Nb", 0.1938, 0.4698, 0.8796], ["O", 0.0707, 0.515, 0.9096], ["Sc", 0.6718, 0.305, 0.8183], ["O", 0.8574, 0.3102, 0.6989], ["Nb", 0.5252, 0.7391, 0.7609], ["Nb", 0.4861, 0.8235, 0.6649], ["Sc", 0.173, 0.1889, 0.6653], ["Nb", 0.4455, 0.9481, 0.8078], ["O", 0.5808, 0.5023, 0.6956], ["O", 0.5602, 0.5116, 0.6383], ["O", 0.3337, 0.6495, 0.8818], ["Sc", 0.6962, 0.1896, 0.6719], ["O", 0.2248, 0.0884, 0.6995], ["O", 0.1183, 0.7833, 0.9617], ["O", 0.816, 0.5945, 0.687], ["O", 0.4784, 0.459, 0.8514], ["O", 0.6536, 0.3026, 0.642], ["O", 0.17, 0.1012, 0.9217], ["Nb", 0.1672, 0.6777, 0.9385], ["Nb", 0.6843, 0.6557, 0.6656], ["O", 0.4358, 0.8301, 0.7778], ["O", 0.6871, 0.2993, 0.8603], ["Nb", 0.6487, 0.4677, 0.9405], ["O", 0.3584, 0.6683, 0.6368], ["O", 0.5478, 0.0439, 0.9598], ["Sc", 0.2177, 0.9931, 0.8945], ["O", 0.5502, 0.6769, 0.7995], ["O", 0.1927, 0.359, 0.9094], ["O", 0.6779, 0.8701, 0.7468], ["O", 0.06, 0.3064, 0.7434], ["O", 0.0251, 0.4976, 0.9617], ["Nb", 0.3757, 0.0894, 0.7206], ["O", 0.3151, 0.6865, 0.9587], ["Nb", 0.1619, 0.2538, 0.7705], ["O", 0.5693, 0.5776, 0.7441], ["O", 0.6951, 0.902, 0.9593], ["O", 0.4276, 0.1894, 0.7546], ["Nb", 0.6002, 0.5843, 0.8261]]}, "structure_after_r2scan": {"lattice_angstrom": [[9.567, 5.524, 0.0], [-9.567, 5.524, 0.0], [0.0, 0.0, 46.709]], "sites_fractional": [["Ga", 0.9999, 0.5016, 0.5993], ["Ga", 0.1659, 0.8317, 0.5999], ["Ga", 0.9993, 0.0007, 0.6004], ["Ga", 0.1652, 0.3323, 0.6012], ["Ga", 0.3383, 0.6674, 0.598], ["Ga", 0.3319, 0.1664, 0.601], ["Ga", 0.5048, 0.4997, 0.6], ["Ga", 0.669, 0.8321, 0.5999], ["Ga", 0.5011, 0.9979, 0.6009], ["Ga", 0.6667, 0.3296, 0.6026], ["Ga", 0.8345, 0.6683, 0.599], ["Ga", 0.833, 0.1652, 0.6023], ["N", 0.1697, 0.6671, 0.5859], ["N", 0.3341, 0.9997, 0.5879], ["N", 0.166, 0.1667, 0.5869], ["N", 0.3358, 0.4968, 0.587], ["N", 0.5044, 0.8343, 0.586], ["N", 0.5017, 0.3311, 0.5873], ["N", 0.6681, 0.667, 0.586], ["N", 0.8331, 0.0005, 0.5869], ["N", 0.6675, 0.1653, 0.5876], ["N", 0.8305, 0.4981, 0.5872], ["N", 0.0009, 0.8357, 0.5863], ["N", 0.9977, 0.3321, 0.5873], ["Ga", 0.1669, 0.6669, 0.5446], ["Ga", 0.3337, 0.0003, 0.5456], ["Ga", 0.1667, 0.1669, 0.5453], ["Ga", 0.3336, 0.4988, 0.5451], ["Ga", 0.5012, 0.8341, 0.5447], ["Ga", 0.5006, 0.3329, 0.5456], ["Ga", 0.6667, 0.6669, 0.5447], ["Ga", 0.8333, 0.0005, 0.5453], ["Ga", 0.6672, 0.1668, 0.5458], ["Ga", 0.8321, 0.499, 0.5453], ["Ga", 0.0002, 0.8342, 0.5449], ["Ga", 0.9993, 0.3325, 0.5455], ["N", 0.0, 0.5, 0.5314], ["N", 0.1667, 0.8333, 0.5314], ["N", 0.0, 0.0, 0.5314], ["N", 0.1667, 0.3333, 0.5314], ["N", 0.3333, 0.6667, 0.5314], ["N", 0.3333, 0.1667, 0.5314], ["N", 0.5, 0.5, 0.5314], ["N", 0.6667, 0.8333, 0.5314], ["N", 0.5, 0.0, 0.5314], ["N", 0.6667, 0.3333, 0.5314], ["N", 0.8333, 0.6667, 0.5314], ["N", 0.8333, 0.1667, 0.5314], ["Ga", 0.0, 0.5, 0.4895], ["Ga", 0.1667, 0.8333, 0.4895], ["Ga", 0.0, 0.0, 0.4895], ["Ga", 0.1667, 0.3333, 0.4895], ["Ga", 0.3333, 0.6667, 0.4895], ["Ga", 0.3333, 0.1667, 0.4895], ["Ga", 0.5, 0.5, 0.4895], ["Ga", 0.6667, 0.8333, 0.4895], ["Ga", 0.5, 0.0, 0.4895], ["Ga", 0.6667, 0.3333, 0.4895], ["Ga", 0.8333, 0.6667, 0.4895], ["Ga", 0.8333, 0.1667, 0.4895], ["N", 0.1667, 0.6667, 0.4758], ["N", 0.3333, 1.0, 0.4758], ["N", 0.1667, 0.1667, 0.4758], ["N", 0.3333, 0.5, 0.4758], ["N", 0.5, 0.8333, 0.4758], ["N", 0.5, 0.3333, 0.4758], ["N", 0.6667, 0.6667, 0.4758], ["N", 0.8333, 1.0, 0.4758], ["N", 0.6667, 0.1667, 0.4758], ["N", 0.8333, 0.5, 0.4758], ["N", 0.0, 0.8333, 0.4758], ["N", 1.0, 0.3333, 0.4758], ["Ga", 0.1667, 0.6667, 0.4339], ["Ga", 0.3333, 1.0, 0.4339], ["Ga", 0.1667, 0.1667, 0.4339], ["Ga", 0.3333, 0.5, 0.4339], ["Ga", 0.5, 0.8333, 0.4339], ["Ga", 0.5, 0.3333, 0.4339], ["Ga", 0.6667, 0.6667, 0.4339], ["Ga", 0.8333, 1.0, 0.4339], ["Ga", 0.6667, 0.1667, 0.4339], ["Ga", 0.8333, 0.5, 0.4339], ["Ga", 0.0, 0.8333, 0.4339], ["Ga", 1.0, 0.3333, 0.4339], ["N", 0.0, 0.5, 0.4202], ["N", 0.1667, 0.8333, 0.4202], ["N", 0.0, 0.0, 0.4202], ["N", 0.1667, 0.3333, 0.4202], ["N", 0.3333, 0.6667, 0.4202], ["N", 0.3333, 0.1667, 0.4202], ["N", 0.5, 0.5, 0.4202], ["N", 0.6667, 0.8333, 0.4202], ["N", 0.5, 0.0, 0.4202], ["N", 0.6667, 0.3333, 0.4202], ["N", 0.8333, 0.6667, 0.4202], ["N", 0.8333, 0.1667, 0.4202], ["Ga", 0.0, 0.5, 0.3783], ["Ga", 0.1667, 0.8333, 0.3783], ["Ga", 0.0, 0.0, 0.3783], ["Ga", 0.1667, 0.3333, 0.3783], ["Ga", 0.3333, 0.6667, 0.3783], ["Ga", 0.3333, 0.1667, 0.3783], ["Ga", 0.5, 0.5, 0.3783], ["Ga", 0.6667, 0.8333, 0.3783], ["Ga", 0.5, 0.0, 0.3783], ["Ga", 0.6667, 0.3333, 0.3783], ["Ga", 0.8333, 0.6667, 0.3783], ["Ga", 0.8333, 0.1667, 0.3783], ["N", 0.1667, 0.6667, 0.3646], ["N", 0.3333, 1.0, 0.3646], ["N", 0.1667, 0.1667, 0.3646], ["N", 0.3333, 0.5, 0.3646], ["N", 0.5, 0.8333, 0.3646], ["N", 0.5, 0.3333, 0.3646], ["N", 0.6667, 0.6667, 0.3646], ["N", 0.8333, 1.0, 0.3646], ["N", 0.6667, 0.1667, 0.3646], ["N", 0.8333, 0.5, 0.3646], ["N", 0.0, 0.8333, 0.3646], ["N", 1.0, 0.3333, 0.3646], ["H", 0.3333, 1.0, 0.3427], ["H", 0.1667, 0.1667, 0.3427], ["H", 0.3333, 0.5, 0.3427], ["H", 0.5, 0.8333, 0.3427], ["H", 0.6667, 0.6667, 0.3427], ["H", 0.6667, 0.1667, 0.3427], ["H", 0.8333, 0.5, 0.3427], ["H", 0.0, 0.8333, 0.3427], ["H", 1.0, 0.3333, 0.3427], ["Ga", 0.0001, 0.4995, 0.0007], ["Ga", 0.1612, 0.8281, 0.9999], ["Ga", 0.9988, 0.001, 0.007], ["Ga", 0.1656, 0.3328, 0.0006], ["Ga", 0.3306, 0.6682, 0.9986], ["Ga", 0.3353, 0.1677, 0.0027], ["Ga", 0.4961, 0.4986, 0.9983], ["Ga", 0.6672, 0.8387, 0.997], ["Ga", 0.5028, 0.0036, 0.9986], ["Ga", 0.6655, 0.3324, 0.0013], ["Ga", 0.8251, 0.6618, 0.9978], ["Ga", 0.8368, 0.1691, 0.002], ["N", 0.1665, 0.6667, 0.0145], ["N", 0.3314, 0.9958, 0.0128], ["N", 0.1661, 0.1664, 0.0153], ["N", 0.3322, 0.5023, 0.0128], ["N", 0.499, 0.8345, 0.0121], ["N", 0.5009, 0.3361, 0.015], ["N", 0.6627, 0.6699, 0.0121], ["N", 0.8319, 0.9991, 0.0148], ["N", 0.6677, 0.1673, 0.0144], ["N", 0.8337, 0.5016, 0.0135], ["N", 0.994, 0.83, 0.0129], ["N", 0.0022, 0.3349, 0.0151], ["Ga", 0.1672, 0.6662, 0.0556], ["Ga", 0.3336, 0.9987, 0.0551], ["Ga", 0.1677, 0.1683, 0.0569], ["Ga", 0.334, 0.5012, 0.0548], ["Ga", 0.4999, 0.8333, 0.0544], ["Ga", 0.501, 0.335, 0.0559], ["Ga", 0.6657, 0.6673, 0.0543], ["Ga", 0.8311, 0.9992, 0.0564], ["Ga", 0.6663, 0.1668, 0.0557], ["Ga", 0.8336, 0.5004, 0.0552], ["Ga", 0.9988, 0.8307, 0.0558], ["Ga", 0.0006, 0.334, 0.056], ["N", 0.0, 0.5, 0.0693], ["N", 0.1667, 0.8333, 0.0693], ["N", 0.0, 0.0, 0.0693], ["N", 0.1667, 0.3333, 0.0693], ["N", 0.3333, 0.6667, 0.0693], ["N", 0.3333, 0.1667, 0.0693], ["N", 0.5, 0.5, 0.0693], ["N", 0.6667, 0.8333, 0.0693], ["N", 0.5, 0.0, 0.0693], ["N", 0.6667, 0.3333, 0.0693], ["N", 0.8333, 0.6667, 0.0693], ["N", 0.8333, 0.1667, 0.0693], ["Ga", 0.0, 0.5, 0.1112], ["Ga", 0.1667, 0.8333, 0.1112], ["Ga", 0.0, 0.0, 0.1112], ["Ga", 0.1667, 0.3333, 0.1112], ["Ga", 0.3333, 0.6667, 0.1112], ["Ga", 0.3333, 0.1667, 0.1112], ["Ga", 0.5, 0.5, 0.1112], ["Ga", 0.6667, 0.8333, 0.1112], ["Ga", 0.5, 0.0, 0.1112], ["Ga", 0.6667, 0.3333, 0.1112], ["Ga", 0.8333, 0.6667, 0.1112], ["Ga", 0.8333, 0.1667, 0.1112], ["N", 0.1667, 0.6667, 0.1249], ["N", 0.3333, 1.0, 0.1249], ["N", 0.1667, 0.1667, 0.1249], ["N", 0.3333, 0.5, 0.1249], ["N", 0.5, 0.8333, 0.1249], ["N", 0.5, 0.3333, 0.1249], ["N", 0.6667, 0.6667, 0.1249], ["N", 0.8333, 1.0, 0.1249], ["N", 0.6667, 0.1667, 0.1249], ["N", 0.8333, 0.5, 0.1249], ["N", 0.0, 0.8333, 0.1249], ["N", 1.0, 0.3333, 0.1249], ["Ga", 0.1667, 0.6667, 0.1668], ["Ga", 0.3333, 1.0, 0.1668], ["Ga", 0.1667, 0.1667, 0.1668], ["Ga", 0.3333, 0.5, 0.1668], ["Ga", 0.5, 0.8333, 0.1668], ["Ga", 0.5, 0.3333, 0.1668], ["Ga", 0.6667, 0.6667, 0.1668], ["Ga", 0.8333, 1.0, 0.1668], ["Ga", 0.6667, 0.1667, 0.1668], ["Ga", 0.8333, 0.5, 0.1668], ["Ga", 0.0, 0.8333, 0.1668], ["Ga", 1.0, 0.3333, 0.1668], ["N", 0.0, 0.5, 0.1805], ["N", 0.1667, 0.8333, 0.1805], ["N", 0.0, 0.0, 0.1805], ["N", 0.1667, 0.3333, 0.1805], ["N", 0.3333, 0.6667, 0.1805], ["N", 0.3333, 0.1667, 0.1805], ["N", 0.5, 0.5, 0.1805], ["N", 0.6667, 0.8333, 0.1805], ["N", 0.5, 0.0, 0.1805], ["N", 0.6667, 0.3333, 0.1805], ["N", 0.8333, 0.6667, 0.1805], ["N", 0.8333, 0.1667, 0.1805], ["Ga", 0.0, 0.5, 0.2224], ["Ga", 0.1667, 0.8333, 0.2224], ["Ga", 0.0, 0.0, 0.2224], ["Ga", 0.1667, 0.3333, 0.2224], ["Ga", 0.3333, 0.6667, 0.2224], ["Ga", 0.3333, 0.1667, 0.2224], ["Ga", 0.5, 0.5, 0.2224], ["Ga", 0.6667, 0.8333, 0.2224], ["Ga", 0.5, 0.0, 0.2224], ["Ga", 0.6667, 0.3333, 0.2224], ["Ga", 0.8333, 0.6667, 0.2224], ["Ga", 0.8333, 0.1667, 0.2224], ["N", 0.1667, 0.6667, 0.2361], ["N", 0.3333, 1.0, 0.2361], ["N", 0.1667, 0.1667, 0.2361], ["N", 0.3333, 0.5, 0.2361], ["N", 0.5, 0.8333, 0.2361], ["N", 0.5, 0.3333, 0.2361], ["N", 0.6667, 0.6667, 0.2361], ["N", 0.8333, 1.0, 0.2361], ["N", 0.6667, 0.1667, 0.2361], ["N", 0.8333, 0.5, 0.2361], ["N", 0.0, 0.8333, 0.2361], ["N", 1.0, 0.3333, 0.2361], ["H", 0.3333, 1.0, 0.258], ["H", 0.1667, 0.1667, 0.258], ["H", 0.3333, 0.5, 0.258], ["H", 0.5, 0.8333, 0.258], ["H", 0.6667, 0.6667, 0.258], ["H", 0.6667, 0.1667, 0.258], ["H", 0.8333, 0.5, 0.258], ["H", 0.0, 0.8333, 0.258], ["H", 1.0, 0.3333, 0.258], ["O", 0.5023, 0.9695, 0.6397], ["O", 0.047, 0.8704, 0.8682], ["O", 0.3727, 0.6378, 0.7318], ["O", 0.0743, 0.5826, 0.6875], ["O", 0.1711, 0.9101, 0.7426], ["Nb", 0.3949, 0.4962, 0.7106], ["O", 0.3276, 0.1791, 0.9647], ["O", 0.3429, 0.3567, 0.6808], ["O", 0.3355, 0.358, 0.7925], ["O", 0.9127, 0.5683, 0.8576], ["O", 0.9904, 0.0223, 0.6397], ["O", 0.012, 0.5241, 0.6383], ["O", 0.1542, 0.3406, 0.6404], ["O", 0.2563, 0.1659, 0.8687], ["O", 0.4401, 0.8709, 0.8439], ["O", 0.8429, 0.6792, 0.6388], ["Sc", 0.8382, 0.3919, 0.8859], ["Sc", 0.4937, 0.3184, 0.6634], ["Sc", 0.9998, 0.3273, 0.9377], ["O", 0.663, 0.9816, 0.6828], ["O", 0.1613, 0.3119, 0.9618], ["O", 0.3955, 0.938, 0.7249], ["O", 0.8604, 0.1715, 0.9637], ["Sc", 0.1957, 0.7555, 0.7202], ["O", 0.197, 0.4519, 0.6977], ["Sc", 0.415, 0.8657, 0.8855], ["O", 0.8135, 0.2272, 0.9152], ["O", 0.0498, 0.2821, 0.7965], ["Nb", 0.2808, 0.2495, 0.833], ["O", 0.9731, 0.7726, 0.807], ["Nb", 0.2806, 0.264, 0.9363], ["O", 0.0704, 0.0679, 0.7553], ["O", 0.4424, 0.2288, 0.8302], ["O", 0.7046, 0.443, 0.7481], ["O", 0.6549, 0.3336, 0.962], ["O", 0.8835, 0.7577, 0.7408], ["O", 0.9922, 0.3797, 0.8619], ["Nb", 0.9997, 0.6767, 0.6631], ["O", 0.4031, 0.0478, 0.8863], ["O", 0.132, 0.8077, 0.6384], ["O", 0.4793, 0.4713, 0.9593], ["O", 0.2699, 0.9474, 0.8049], ["O", 0.8098, 0.8285, 0.686], ["Nb", 0.6841, 0.0427, 0.9385], ["Sc", 0.1108, 0.9339, 0.7835], ["O", 0.3253, 0.1862, 0.6399], ["O", 0.5854, 0.1041, 0.8028], ["O", 0.2046, 0.3745, 0.8457], ["O", 0.072, 0.8054, 0.6934], ["Sc", 0.4969, 0.3861, 0.7663], ["O", 0.5191, 0.6733, 0.6816], ["O", 0.776, 0.6236, 0.9599], ["Nb", 0.8397, 0.0006, 0.6662], ["Sc", 0.0293, 0.9415, 0.7181], ["Sc", 0.1791, 0.5203, 0.658], ["O", 0.5954, 0.9419, 0.9063], ["O", 0.9836, 0.0982, 0.6916], ["Sc", 0.4831, 0.2467, 0.8755], ["O", 0.7414, 0.7032, 0.8475], ["O", 0.45, 0.3302, 0.9141], ["O", 0.1539, 0.5837, 0.8154], ["Nb", 0.9275, 0.7288, 0.8449], ["O", 0.2252, 0.8058, 0.9091], ["O", 0.3188, 0.3558, 0.7392], ["O", 0.6298, 0.4656, 0.8036], ["O", 0.8561, 0.3846, 0.8073], ["O", 0.7267, 0.4671, 0.9066], ["O", 0.5185, 0.1915, 0.6927], ["O", 0.0589, 0.5688, 0.741], ["O", 0.8174, 0.1421, 0.6422], ["Nb", 0.024, 0.4113, 0.8202], ["O", 0.6789, 0.8206, 0.6401], ["Nb", 0.7425, 0.5928, 0.7275], ["O", 0.1507, 0.1155, 0.8073], ["O", 0.3341, 0.7752, 0.6852], ["Nb", 0.0245, 0.4204, 0.7181], ["Nb", 0.1823, 0.4618, 0.8797], ["O", 0.061, 0.507, 0.9099], ["Sc", 0.6563, 0.2927, 0.8187], ["O", 0.8542, 0.3095, 0.6985], ["Nb", 0.5148, 0.7352, 0.761], ["Nb", 0.4857, 0.8239, 0.6647], ["Sc", 0.1717, 0.1873, 0.6654], ["Nb", 0.4271, 0.9353, 0.8085], ["O", 0.5798, 0.5021, 0.6958], ["O", 0.5577, 0.5113, 0.6387], ["O", 0.3223, 0.6402, 0.8839], ["Sc", 0.6923, 0.1877, 0.672], ["O", 0.2214, 0.0864, 0.6993], ["O", 0.1118, 0.7757, 0.9622], ["O", 0.8143, 0.5953, 0.6873], ["O", 0.4628, 0.449, 0.8515], ["O", 0.6517, 0.3019, 0.6421], ["O", 0.1563, 0.0919, 0.9224], ["Nb", 0.1594, 0.6699, 0.9385], ["Nb", 0.6828, 0.6534, 0.666], ["O", 0.4183, 0.8176, 0.7786], ["O", 0.6715, 0.2866, 0.8608], ["Nb", 0.6397, 0.4635, 0.9405], ["O", 0.3544, 0.6669, 0.6371], ["O", 0.5409, 0.0384, 0.9598], ["Sc", 0.2022, 0.9841, 0.8942], ["O", 0.5367, 0.6667, 0.7991], ["O", 0.1818, 0.3491, 0.9091], ["O", 0.6678, 0.8702, 0.748], ["O", 0.0591, 0.3079, 0.7428], ["O", 0.0178, 0.4914, 0.9619], ["Nb", 0.371, 0.0853, 0.7213], ["O", 0.3084, 0.6802, 0.9587], ["Nb", 0.1548, 0.2501, 0.7698], ["O", 0.5655, 0.5795, 0.7439], ["O", 0.6899, 0.8969, 0.9595], ["O", 0.4271, 0.1904, 0.7546], ["Nb", 0.5854, 0.5759, 0.8263]]}, "definitions": "The barrier for holes is the channel's valence edge less the insulator's, and that for electrons is the insulator's conduction edge less the channel's. By our own rule, the glass's valence edge passes over one filled level for every 20 anions, which in oxides usually puts it 0.2 to 0.7 eV under the highest, and with nitrogen can put it further. Its conduction edge passes over up to as many empty levels that are spread over fewer than ten atoms.", "run_times": ["r²SCAN and HSE06 on the channel's crystal (4 atoms): 11 s on 16 vCPUs (Intel Xeon).", "melt, quench and vibrations of the glass with PET-MAD, 6 runs (99 atoms): 2,027 to 2,210 s each on 4 vCPUs (AMD EPYC).", "r²SCAN relaxation of the glass in the DFT code, 6 runs (99 atoms): 274 to 519 s each on 16 vCPUs (AMD EPYC, Intel Xeon).", "levels of the glass in the DFT code, once with HSE06 and twice with dielectric-dependent PBE0, 6 runs (99 atoms): 221 to 609 s each on 16 vCPUs (AMD EPYC, Intel Xeon).", "melt and quench of the insulator on the channel with PET-MAD, 10 runs (282 atoms): 1,311 to 2,755 s each on 16 vCPUs (AMD EPYC).", "r²SCAN relaxation of the stack in the DFT code, 10 runs (372 atoms): 383 to 1,367 s each on 16 vCPUs (AMD EPYC, Intel Xeon)."]}